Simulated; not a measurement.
{"formula": "CdTe", "space_group": "P6_3mc", "property": "phonon-limited carrier mobility", "of": {"carriers": "holes"}, "method": {"name": "Iterated Boltzmann equation with all phonons and electron–phonon matrix elements in PBEsol at the structure given, dipoles and quadrupoles included, on bands that our own script fitted to HSE06's, with spin–orbit coupling in the bands but not in the permittivities", "program": "ABINIT 10.8.3, and our DFT code for HSE06's bands", "known_error": "It leaves out defects, dopants and two-phonon scattering, and in our tests on ten mobilities it gave 0.7 to 3.2 times the measured value, and typically 1.7 times."}, "notes": ["The conductivity mass is the harmonic mean over three axes.", "Values without an axis are means over directions.", "The acoustic phonons' share is that of the resistivity's mean over directions, on the coarser mesh of wavevectors.", "The remaining notes are on the crystal's structure and ground state.", "The gap in r²SCAN+rVV10 is typically 20 to 30% too narrow, by our tests.", "With spin–orbit coupling a gap in r²SCAN+rVV10 is usually too narrow, so it needn't be nearer the real one than the gap without."], "structure": {"cell": {"a": 4.605, "c": 7.55}, "sites": [["Cd", "2b", "1/3", "2/3", 0], ["Te", "2b", "1/3", "2/3", 0.3742]], "relaxed_in": "r²SCAN+rVV10", "starting_structure": "a calculated one from the Materials Project"}, "values": {"drift_mobility_300K_cm2_per_V_s": 95, "drift_mobility_by_axis_300K_cm2_per_V_s": {"a": 110, "c": 66}, "weighted_mobility_300K_cm2_per_V_s": 41, "diffusion_coefficient_300K_cm2_per_s": 2.5, "momentum_relaxation_time_300K_fs": 35, "acoustic_branches_share_of_resistance_to_nearest_5_percent": 5, "conductivity_mass_300K_in_electron_masses": 0.66, "conductivity_mass_by_axis_300K_in_electron_masses": {"a": 0.57, "c": 0.92}, "density_of_states_mass_of_all_valleys_300K_in_electron_masses": 0.57, "effective_density_of_states_300K_1e19_per_cm3": 1.1, "modelled_seebeck_coefficient_at_1e18_per_cm3_300K_microvolt_per_K": 440, "modelled_highest_power_factor_300K_microwatt_per_cm_K2": 12, "electronic_permittivity": 7.3, "static_permittivity": 10.3, "highest_phonon_energy_meV": 21}, "ground_state": {"method": "r²SCAN+rVV10", "program": "our DFT code", "energy_above_hull_meV_per_atom": 0, "magnetic_order": "none"}, "notes_on_the_results": {"notes": ["The holes lie in one valley at Γ.", "The permittivities are PBEsol's, with its gap widened by 0.93 eV, as much as HSE06 widens it between PBEsol's edges. 1/ε∞ − 1/ε₀, together with the polar phonons' energy, sets how strongly those of long wavelength scatter. At shorter wavelengths the scattering keeps more of PBEsol's own screening.", "The Seebeck coefficient and the power factor are from a model with these carriers alone, in which the conductivity is a power of the energy, fitted to the Boltzmann equation's solution. The power factor is the highest within the doping that the model covers, at about 3 × 10¹⁹ per cm³. The power factor is still rising there, but the model covers no higher doping. The model leaves out scattering by dopants, screening by their carriers, and phonon drag. In our tests on 19 samples of seven crystals, within the doping that it covers, it gave 0.3 to 1.4 times the measured Seebeck coefficients, and typically 0.8 times. It gave 1.2 to 6 times four measured power factors. With a third as many wavevectors the power factor is 15% higher.", "With PBEsol's own bands (conductivity mass 0.69 mₑ) and electronic permittivity (9.2), the mobility would be about 1.2 times as high. With a third as many wavevectors for the carriers, the mobility changes by under 2%. That is for the mean. The coarser mesh gives 110 in the basal plane and 68 along c."]}, "run_times": {"this_property": ["ABINIT, PBEsol search for band valleys with its ground state (4 atoms, bands with spin–orbit coupling): 4.9 min on 32 vCPUs (Intel Xeon).", "ABINIT, PBEsol DFPT electron–phonon coupling with its ground state and iterative Boltzmann mobilities (4 atoms, 32-point q-mesh, k-meshes up to 58×58×28 near the band edge, bands with spin–orbit coupling): 39 min on 60 vCPUs (Intel Xeon)."]}}